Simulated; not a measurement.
{"series": "Responses to fields and strains: AlN with 8 X on cation sites and 8 Zr on cation sites, in a cell of 48 formula units, stress-free", "what_changes": "the element X", "about": "These values are gathered from the members' own records, and the series may have further members that aren't given here. A pair of members is compared in the methods that have both. The methods disagree on it if two put it in opposite orders, each by more than any stated margin, and it's otherwise too close to tell if one is within that margin. Signs are counted likewise. A percentage is null where the mean size is within the margin. Agreement between methods doesn't show that they're right.", "quantities": [{"quantity": "the wurtzite phase's static permittivity along c", "methods_and_checks": ["DFT, for one domain at 0 K, from structures that the learned potential PET-MAD proposed. Each functional has its own relaxations. Against measurements, the static permittivity of stress-free cells in r²SCAN+rVV10 had errors of −35 to +15% (9 values) in AlN and its alloys."], "members": [{"member": "Mg", "r²SCAN+rVV10": 12.79, "r²SCAN": 12.78, "PBEsol": 13.75, "LDA": 13.53, "HSE06": 12.82}, {"member": "Ca", "r²SCAN+rVV10": 13.37, "r²SCAN": 13.72, "PBEsol": 14.15, "LDA": 13.76, "HSE06": 14.18}, {"member": "Zn", "r²SCAN+rVV10": 13.79, "r²SCAN": 13.9, "PBEsol": 14.91, "LDA": 14.53, "HSE06": 13.75}, {"member": "Be", "r²SCAN+rVV10": 15.61, "r²SCAN": 15.28, "PBEsol": 17.57, "LDA": 16.89, "HSE06": 15.21}, {"member": "Sr", "note": "No value in r²SCAN+rVV10. It had 1 of its 24 columns turn over."}], "agreement": {"margin": 0.05, "all methods": {"on_each_member's_sign": {"agree": 4, "disagree": 0}, "on_each_pair's_order": {"agree": 5, "disagree": 1}}, "r²SCAN against r²SCAN+rVV10": {"on_each_member's_sign": {"agree": 4, "disagree": 0}, "on_each_pair's_order": {"agree": 6, "disagree": 0}, "mean_difference": 0.03, "mean_absolute_difference_as_percent_of_the_mean_size": 1.4, "mean_absolute_difference_in_changes_between_members_as_percent_of_their_mean_size": 24.3}, "PBEsol against r²SCAN+rVV10": {"on_each_member's_sign": {"agree": 4, "disagree": 0}, "on_each_pair's_order": {"agree": 6, "disagree": 0}, "mean_difference": 1.21, "mean_absolute_difference_as_percent_of_the_mean_size": 8.7, "mean_absolute_difference_in_changes_between_members_as_percent_of_their_mean_size": 41.7}, "LDA against r²SCAN+rVV10": {"on_each_member's_sign": {"agree": 4, "disagree": 0}, "on_each_pair's_order": {"agree": 6, "disagree": 0}, "mean_difference": 0.788, "mean_absolute_difference_as_percent_of_the_mean_size": 5.7, "mean_absolute_difference_in_changes_between_members_as_percent_of_their_mean_size": 30.1}, "HSE06 against r²SCAN+rVV10": {"on_each_member's_sign": {"agree": 4, "disagree": 0}, "on_each_pair's_order": {"agree": 5, "disagree": 1}, "mean_difference": 0.1, "mean_absolute_difference_as_percent_of_the_mean_size": 2.3, "mean_absolute_difference_in_changes_between_members_as_percent_of_their_mean_size": 41.7}}}, {"quantity": "the wurtzite phase's e33, in C/m²", "methods_and_checks": ["DFT, for one domain at 0 K, from structures that the learned potential PET-MAD proposed. Each functional has its own relaxations. Against measurements, the constants e of stress-free cells in r²SCAN+rVV10 had errors of −13 to +24% (14 values) in AlN and its alloys."], "members": [{"member": "Mg", "r²SCAN+rVV10": 2.37, "r²SCAN": 2.29, "PBEsol": 2.49, "LDA": 2.61, "HSE06": 2.41}, {"member": "Ca", "r²SCAN+rVV10": 1.8, "r²SCAN": 1.67, "PBEsol": 1.93, "LDA": 2.08, "HSE06": 1.62}, {"member": "Zn", "r²SCAN+rVV10": 2.09, "r²SCAN": 2.01, "PBEsol": 2.22, "LDA": 2.32, "HSE06": 2.1}, {"member": "Be", "r²SCAN+rVV10": 2.34, "r²SCAN": 2.34, "PBEsol": 2.41, "LDA": 2.47, "HSE06": 2.45}, {"member": "Sr", "note": "No value in r²SCAN+rVV10. It had 1 of its 24 columns turn over."}], "agreement": {"margin": 0.015, "all methods": {"on_each_member's_sign": {"agree": 4, "disagree": 0}, "on_each_pair's_order": {"agree": 5, "disagree": 1}}, "r²SCAN against r²SCAN+rVV10": {"on_each_member's_sign": {"agree": 4, "disagree": 0}, "on_each_pair's_order": {"agree": 5, "disagree": 1}, "mean_difference": -0.0725, "mean_absolute_difference_as_percent_of_the_mean_size": 3.4, "mean_absolute_difference_in_changes_between_members_as_percent_of_their_mean_size": 19.9}, "PBEsol against r²SCAN+rVV10": {"on_each_member's_sign": {"agree": 4, "disagree": 0}, "on_each_pair's_order": {"agree": 6, "disagree": 0}, "mean_difference": 0.113, "mean_absolute_difference_as_percent_of_the_mean_size": 5.2, "mean_absolute_difference_in_changes_between_members_as_percent_of_their_mean_size": 9.7}, "LDA against r²SCAN+rVV10": {"on_each_member's_sign": {"agree": 4, "disagree": 0}, "on_each_pair's_order": {"agree": 6, "disagree": 0}, "mean_difference": 0.22, "mean_absolute_difference_as_percent_of_the_mean_size": 10.2, "mean_absolute_difference_in_changes_between_members_as_percent_of_their_mean_size": 23.5}, "HSE06 against r²SCAN+rVV10": {"on_each_member's_sign": {"agree": 4, "disagree": 0}, "on_each_pair's_order": {"agree": 5, "disagree": 1}, "mean_difference": -0.005, "mean_absolute_difference_as_percent_of_the_mean_size": 4.0, "mean_absolute_difference_in_changes_between_members_as_percent_of_their_mean_size": 45.9}}}, {"quantity": "the wurtzite phase's d33 with its plane clamped, in pm/V", "methods_and_checks": ["DFT, for one domain at 0 K, from structures that the learned potential PET-MAD proposed. Each functional has its own relaxations. Against measurements, the constants d of stress-free cells in r²SCAN+rVV10 had errors of −22 to +28% (9 values) in AlN and its alloys."], "members": [{"member": "Mg", "r²SCAN+rVV10": 10.17, "r²SCAN": 9.77, "PBEsol": 11.97, "LDA": 12.1, "HSE06": 10.54}, {"member": "Ca", "r²SCAN+rVV10": 8.17, "r²SCAN": 7.58, "PBEsol": 9.6, "LDA": 10.04, "HSE06": 7.51}, {"member": "Zn", "r²SCAN+rVV10": 7.85, "r²SCAN": 7.55, "PBEsol": 9.18, "LDA": 9.16, "HSE06": 8.11}, {"member": "Be", "r²SCAN+rVV10": 8.64, "r²SCAN": 8.66, "PBEsol": 9.71, "LDA": 9.5, "HSE06": 9.17}, {"member": "Sr", "note": "No value in r²SCAN+rVV10. It had 1 of its 24 columns turn over."}], "agreement": {"margin": 0.05, "all methods": {"on_each_member's_sign": {"agree": 4, "disagree": 0}, "on_each_pair's_order": {"agree": 4, "disagree": 2}}, "r²SCAN against r²SCAN+rVV10": {"on_each_member's_sign": {"agree": 4, "disagree": 0}, "on_each_pair's_order": {"agree": 5, "disagree": 0, "too_close_to_tell": 1}, "mean_difference": -0.318, "mean_absolute_difference_as_percent_of_the_mean_size": 3.8, "mean_absolute_difference_in_changes_between_members_as_percent_of_their_mean_size": 26.0}, "PBEsol against r²SCAN+rVV10": {"on_each_member's_sign": {"agree": 4, "disagree": 0}, "on_each_pair's_order": {"agree": 6, "disagree": 0}, "mean_difference": 1.41, "mean_absolute_difference_as_percent_of_the_mean_size": 16.2, "mean_absolute_difference_in_changes_between_members_as_percent_of_their_mean_size": 30.8}, "LDA against r²SCAN+rVV10": {"on_each_member's_sign": {"agree": 4, "disagree": 0}, "on_each_pair's_order": {"agree": 5, "disagree": 1}, "mean_difference": 1.49, "mean_absolute_difference_as_percent_of_the_mean_size": 17.1, "mean_absolute_difference_in_changes_between_members_as_percent_of_their_mean_size": 50.7}, "HSE06 against r²SCAN+rVV10": {"on_each_member's_sign": {"agree": 4, "disagree": 0}, "on_each_pair's_order": {"agree": 5, "disagree": 1}, "mean_difference": 0.125, "mean_absolute_difference_as_percent_of_the_mean_size": 5.2, "mean_absolute_difference_in_changes_between_members_as_percent_of_their_mean_size": 49.5}}}, {"quantity": "the wurtzite phase's thickness coupling kt², in %", "methods_and_checks": ["DFT, for one domain at 0 K, from structures that the learned potential PET-MAD proposed. Each functional has its own relaxations. Against measurements, the coupling of stress-free cells in r²SCAN+rVV10 had errors of −4 to +94% (7 values) in AlN and its alloys."], "members": [{"member": "Mg", "r²SCAN+rVV10": 17.5, "r²SCAN": 16.5, "PBEsol": 19.7, "LDA": 20.9, "HSE06": 18.3}, {"member": "Ca", "r²SCAN+rVV10": 11.0, "r²SCAN": 9.4, "PBEsol": 12.9, "LDA": 14.6, "HSE06": 8.8}, {"member": "Zn", "r²SCAN+rVV10": 11.8, "r²SCAN": 11.0, "PBEsol": 13.4, "LDA": 14.2, "HSE06": 12.3}, {"member": "Be", "r²SCAN+rVV10": 12.8, "r²SCAN": 13.0, "PBEsol": 13.1, "LDA": 13.6, "HSE06": 14.3}, {"member": "Sr", "note": "No value in r²SCAN+rVV10. It had 1 of its 24 columns turn over."}], "agreement": {"margin": 0.15, "all methods": {"on_each_member's_sign": {"agree": 4, "disagree": 0}, "on_each_pair's_order": {"agree": 3, "disagree": 3}}, "r²SCAN against r²SCAN+rVV10": {"on_each_member's_sign": {"agree": 4, "disagree": 0}, "on_each_pair's_order": {"agree": 6, "disagree": 0}, "mean_difference": -0.8, "mean_absolute_difference_as_percent_of_the_mean_size": 6.8, "mean_absolute_difference_in_changes_between_members_as_percent_of_their_mean_size": 27.3}, "PBEsol against r²SCAN+rVV10": {"on_each_member's_sign": {"agree": 4, "disagree": 0}, "on_each_pair's_order": {"agree": 5, "disagree": 1}, "mean_difference": 1.5, "mean_absolute_difference_as_percent_of_the_mean_size": 11.3, "mean_absolute_difference_in_changes_between_members_as_percent_of_their_mean_size": 29.3}, "LDA against r²SCAN+rVV10": {"on_each_member's_sign": {"agree": 4, "disagree": 0}, "on_each_pair's_order": {"agree": 3, "disagree": 3}, "mean_difference": 2.55, "mean_absolute_difference_as_percent_of_the_mean_size": 19.2, "mean_absolute_difference_in_changes_between_members_as_percent_of_their_mean_size": 45.9}, "HSE06 against r²SCAN+rVV10": {"on_each_member's_sign": {"agree": 4, "disagree": 0}, "on_each_pair's_order": {"agree": 6, "disagree": 0}, "mean_difference": 0.15, "mean_absolute_difference_as_percent_of_the_mean_size": 9.4, "mean_absolute_difference_in_changes_between_members_as_percent_of_their_mean_size": 55.6}}}, {"quantity": "the wurtzite phase's C33, in GPa", "methods_and_checks": ["DFT, for one domain at 0 K, from structures that the learned potential PET-MAD proposed. Each functional has its own relaxations. Against measurements, the stiffness of stress-free cells in r²SCAN+rVV10 had errors of −16 to +14% (19 values) in AlN and its alloys."], "members": [{"member": "Mg", "r²SCAN+rVV10": 233.0, "r²SCAN": 234.0, "PBEsol": 208.0, "LDA": 216.0, "HSE06": 228.0}, {"member": "Ca", "r²SCAN+rVV10": 220.0, "r²SCAN": 220.0, "PBEsol": 201.0, "LDA": 207.0, "HSE06": 216.0}, {"member": "Zn", "r²SCAN+rVV10": 266.0, "r²SCAN": 266.0, "PBEsol": 242.0, "LDA": 254.0, "HSE06": 259.0}, {"member": "Be", "r²SCAN+rVV10": 271.0, "r²SCAN": 270.0, "PBEsol": 248.0, "LDA": 260.0, "HSE06": 267.0}, {"member": "Sr", "note": "No value in r²SCAN+rVV10. It had 1 of its 24 columns turn over."}], "agreement": {"margin": 1.5, "all methods": {"on_each_member's_sign": {"agree": 4, "disagree": 0}, "on_each_pair's_order": {"agree": 6, "disagree": 0}}, "r²SCAN against r²SCAN+rVV10": {"on_each_member's_sign": {"agree": 4, "disagree": 0}, "on_each_pair's_order": {"agree": 6, "disagree": 0}, "mean_difference": 0.0, "mean_absolute_difference_as_percent_of_the_mean_size": 0.2, "mean_absolute_difference_in_changes_between_members_as_percent_of_their_mean_size": 3.2}, "PBEsol against r²SCAN+rVV10": {"on_each_member's_sign": {"agree": 4, "disagree": 0}, "on_each_pair's_order": {"agree": 6, "disagree": 0}, "mean_difference": -22.8, "mean_absolute_difference_as_percent_of_the_mean_size": 9.2, "mean_absolute_difference_in_changes_between_members_as_percent_of_their_mean_size": 10.2}, "LDA against r²SCAN+rVV10": {"on_each_member's_sign": {"agree": 4, "disagree": 0}, "on_each_pair's_order": {"agree": 6, "disagree": 0}, "mean_difference": -13.2, "mean_absolute_difference_as_percent_of_the_mean_size": 5.4, "mean_absolute_difference_in_changes_between_members_as_percent_of_their_mean_size": 10.2}, "HSE06 against r²SCAN+rVV10": {"on_each_member's_sign": {"agree": 4, "disagree": 0}, "on_each_pair's_order": {"agree": 6, "disagree": 0}, "mean_difference": -5.0, "mean_absolute_difference_as_percent_of_the_mean_size": 2.0, "mean_absolute_difference_in_changes_between_members_as_percent_of_their_mean_size": 5.4}}}]}